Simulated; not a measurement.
{"formula": "MnWO4", "space_group": "P2/c", "property": "the electronic and static permittivities, Born charges and optical vibrations at Γ", "method": {"name": "the dielectric response, starting from the crystal as relaxed in r²SCAN+D3", "program": "our DFT code", "run_in": "r²SCAN+D3, with HSE06's ε∞", "as_run": ["Our DFT code calculated the vibrations at Γ and the Born charges in r²SCAN+D3, from the forces and the Berry phases with atoms moved, for the relaxed crystal, in its magnetic order. Perturbation theory here doesn't take that functional with spin, so the electronic permittivity is HSE06's, on the same structure. In our tests HSE06's electronic permittivity was 5% below the measured one in MnO, and 7 to 25% below PBEsol+U's in four oxides."], "by_quantity": ["birefringence: HSE06, on the structure from r²SCAN+D3, of the electrons alone, at long wavelengths; in size", "electronic permittivity: HSE06, on the structure from r²SCAN+D3", "refractive index: HSE06, on the structure from r²SCAN+D3, of the electrons alone, at long wavelengths"], "in_general": "Perturbation theory gives the electronic permittivity and, except in most magnets, the Born charges. Where it can't take the ground state's functional, another stands in. Harmonic vibrations give the ions' part. Against measurements, r²SCAN's electronic permittivity was typically 5% off (HSE06's 2%), at worst 31% high or 66% low, and the top frequency 3%. Across 120 crystals, r²SCAN's static permittivity was typically 4% off below 20, and 21% above. Our DFT code gives the electrons' response and force constants. A repeat uses VASP. Our own scripts take slopes where runs give only forces or Berry phases, impose symmetry and sum rules, find the modes, and apply Gonze and Lee's formulas."}, "notes": ["Our DFT code calculated the vibrations at Γ and the Born charges in r²SCAN+D3, from the forces and the Berry phases with atoms moved, for the relaxed crystal, in its magnetic order. Perturbation theory here doesn't take that functional with spin, so the electronic permittivity is HSE06's, on the same structure. In our tests HSE06's electronic permittivity was 5% below the measured one in MnO, and 7 to 25% below PBEsol+U's in four oxides."], "caution": "Some of these results are doubtful; see the notes after them.", "structure": {"cell": {"a": 4.759, "b": 5.723, "c": 4.971, "beta": 91.01}, "sites": [["Mn", "2e", 0, 0.1795, 0.25], ["W", "2f", 0.5, 0.6805, 0.25], ["O", "4g", 0.2456, 0.124, 0.6019], ["O", "4g", 0.286, 0.3956, 0.0592]], "relaxed_in": "r²SCAN+D3", "starting_structure": "a measured one from the Crystallography Open Database"}, "values": {"electronic_permittivity": "4.98 (in HSE06, on the structure from r²SCAN+D3)", "static_permittivity": 15.2, "refractive_index": "2.232 (in HSE06, on the structure from r²SCAN+D3)", "birefringence": "0.158 (in HSE06, on the structure from r²SCAN+D3)", "lowest_optical_vibration_at_Γ_in_cm⁻¹": "94 (in r²SCAN+D3)", "highest_vibration_at_Γ_without_the_longitudinal_shift_in_cm⁻¹": "844 (in r²SCAN+D3)", "highest_vibration_at_Γ_with_the_longitudinal_shift_in_cm⁻¹": 881}, "notes_on_the_results": {"notes": ["Electronic permittivity ε∞, with the ions held: 4.64 along b, and from 4.95 to 5.35 in the plane of a and c, with a mean of 4.98. Well below the gap and above the vibrations, the mean gives a refractive index of 2.232, and the birefringence is 0.158.", "Born charges in e, as means over directions: Mn +2.73 (principal values +2.49, +2.54 and +3.16), W +6.34 (principal values +5.54, +5.89 and +7.59), O1 −2.10 (principal values −3.90, −1.41 and −0.98), O2 −2.44 (principal values −3.93, −2.38 and −1.00).", "Static permittivity, with the ions free and the cell held: 12.3 along b, and from 14.2 to 19.2 in the plane of a and c, with a mean of 15.2. Of the 10.3 that the ions add to the mean, 1.87 comes from the vibration at 272 cm⁻¹ (kinetic energy 75% O and 16% W), 1.30 from that at 243 cm⁻¹ (83% O and 14% W) and 1.26 from that at 545 cm⁻¹ (90% O and 10% W). The lowest vibration that adds 0.1 or more is at 157 cm⁻¹ (48% O and 44% Mn), and adds 0.66. The polar vibrations' mean frequency, weighted by what each adds and taken over inverse squares, is 261 cm⁻¹.", "Optical vibrations at Γ, without the longitudinal shift, run from 94 to 844 cm⁻¹, and number 33. The lowest one's kinetic energy is 83% W, and the highest one's 96% O. With the field that a long polar wave brings, the highest frequency in any direction is 881 cm⁻¹, and that vibration's kinetic energy is 88% O and 11% W.", "For comparison, the crystal was relaxed again and calculated wholly in PBEsol, with a U of 3.9 eV on Mn and 6.2 eV on W, without dispersion forces. Its volume there is 3.0% larger. That gives a mean electronic permittivity of 5.24 and a static one of 16.2, with the lowest vibration at 91 cm⁻¹."], "on_the_method": {"caveats": ["D3's coefficients change steeply with this crystal's size, which may have given it a false cell, energy, modulus or magnetic order."]}}, "run_times": {"this_calculation": ["Our DFT code, r²SCAN+D3 finite-difference Γ-point phonons with their ground state (24 atoms, 75 k-points, spin-polarised): 18 min on 16 vCPUs (Intel Xeon).", "Our DFT code, r²SCAN+D3 single point with Berry-phase polarisation, 19 runs (24 atoms, 90 k-points, spin-polarised): 65 s to 3.9 min each on 16 vCPUs, summing to 45 min.", "Our DFT code, HSE06 single point (24 atoms, 18 k-points, spin-polarised): 2.5 min on 16 vCPUs (Intel Xeon).", "Our DFT code, HSE06 DFPT permittivity and Born charges with their ground state (24 atoms, 18 k-points, spin-polarised): 20 min on 32 vCPUs (Intel Xeon).", "Our DFT code, PBEsol+U single point (24 atoms, 36 k-points, spin-polarised): 17 s on 4 vCPUs (Intel Xeon).", "Our DFT code, PBEsol+U single point (24 atoms, 144 k-points, spin-polarised): 33 s on 16 vCPUs (Intel Xeon).", "Our DFT code, PBEsol+U relaxation (24 atoms, 36 k-points, spin-polarised, 6 steps): 2.0 min on 16 vCPUs (Intel Xeon).", "Our DFT code, PBEsol+U single point with band energies, 3 runs (24 atoms, 144 k-points, spin-polarised): from 32 s (bands at 35 k-points) to 86 s (bands at 20 k-points) on 16 vCPUs (Intel Xeon), summing to 2.7 min.", "Our DFT code, PBEsol+U DFPT Γ-point phonons, permittivity and Born charges with their ground state (24 atoms, 75 k-points, 144-point k-mesh for the field's response in a reduced basis, spin-polarised): 51 min on 16 vCPUs (AMD EPYC).", "Together these used 43 vCPU-hours."]}}